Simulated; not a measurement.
{"formula": "BaZn2(AsO4)2", "space_group": "P2_1/c", "property": "orbital make-up of the electronic states", "method": {"name": "r²SCAN, with Löwdin's projections of the states", "program": "our DFT code", "known_error": "In our tests on 61 crystals, our DFT code and VASP agreed within 0.05 eV on a centre and 1 point on a share nine times in ten, but another choice of orbitals often changes a share by 10 to 60% of itself, and typically moves a centre by 0.1 eV, or by 0.3 for an early metal's d and 0.7 for a metal's p."}, "notes": ["Our DFT code projects the states on free atoms' orbitals, made orthogonal by Löwdin's method, and our own script averages over energy, so counts and shares are approximate.", "A shell's centre is the mean energy of the middle 80% of its filled states, over all its element's atoms, and its marks are the means around their 10% and 90% points. Its count includes its share of the bonds, so a formally empty shell has one too.", "What a shell has below the lowest energy that is counted, as in the 2s bands of N, O and F, is left out, so its count can be short.", "In our tests against measurement (in arXiv:1505.05245 and arXiv:2007.11150), r²SCAN put the d states of Zn and Cd 1.6 to 3.2 eV too high.", "Energies are from the valence-band top, and states are counted down to −12 eV, or −17 for Ba 5p, Zn 3d and As 4s. A shell may have gaps between its marks, so its centre is a mean and needn't be a level. Weight in a distant band can pull a mark far out, and the centre too.", "The shares of the highest filled and the lowest empty state are means over any states that are degenerate with them. Those within 0.3 eV can differ, since a flatter band nearby can outweigh that state.", "The empty d shell of Ba is projected on for the shares, and not for the counts.", "The d shell of Ba is wide enough to take in part of the neighbours' states, so its weight in the filled states can be too high.", "These states are calculated without spin–orbit coupling, which would split Ba 5p.", "The remaining notes are on the crystal's structure and ground state.", "The gap in r²SCAN is typically 20 to 30% too narrow, by our tests."], "caution": "Some of these results are doubtful; see the notes after them.", "values": {"filled_shells": {"Ba 5p": {"electrons_per_atom": 5.9, "centre_eV": -10.08, "lower_mark_eV": -10.2, "upper_mark_eV": -8.9}, "Zn 3d": {"electrons_per_atom": 9.9, "centre_eV": -3.66, "lower_mark_eV": -5.1, "upper_mark_eV": -1.3}, "As 4s": {"electrons_per_atom": 0.5, "centre_eV": -8.19, "lower_mark_eV": -8.7, "upper_mark_eV": -6.4}, "As 4p": {"electrons_per_atom": 1.2, "centre_eV": -4.38, "lower_mark_eV": -5.5, "upper_mark_eV": -2.1}, "O 2p": {"electrons_per_atom": 5.1, "centre_eV": -2.17, "lower_mark_eV": -5.8, "upper_mark_eV": -0.3}}, "shares_within_0.3_eV_of_the_valence_band_top_percent": {"O 2p": 87, "Zn 3d": 11, "Ba 5d": 1, "the rest": 2}, "shares_within_0.3_eV_of_the_conduction_band_bottom_percent": {"O 2p": 13, "As 4s": 12, "the rest": 74}, "shares_of_the_highest_filled_state_percent": {"O 2p": 89, "Zn 3d": 10, "the rest": 1}, "shares_of_the_lowest_empty_state_percent": {"As 4s": 11, "O 2p": 11, "the rest": 78}}, "structure": {"cell": {"a": 8.831, "b": 10.027, "c": 9.405, "beta": 91.41}, "sites": [["Ba", "4e", 0.2491, 0.0855, 0.1097], ["Zn", "4e", 0.0804, 0.6857, 0.0568], ["Zn", "4e", 0.4291, 0.0758, 0.7194], ["As", "4e", 0.0598, 0.0861, 0.7431], ["As", "4e", 0.4476, 0.7007, 0.067], ["O", "4e", 0.0093, 0.0638, 0.3076], ["O", "4e", 0.06, 0.1958, 0.6081], ["O", "4e", 0.0547, 0.6308, 0.6226], ["O", "4e", 0.2364, 0.08, 0.8174], ["O", "4e", 0.282, 0.6424, 0.0018], ["O", "4e", 0.4195, 0.1942, 0.5594], ["O", "4e", 0.4383, 0.6381, 0.6206], ["O", "4e", 0.4903, 0.1032, 0.2959]], "relaxed_in": "r²SCAN", "starting_structure": "a measured one from the Crystallography Open Database"}, "ground_state": {"method": "r²SCAN", "program": "our DFT code", "energy_above_hull_meV_per_atom": 0, "magnetic_order": "none"}, "notes_on_the_results": {"notes": ["The highest energy at which Ba 5p holds most of the states is −9.98 eV, and the next band begins 1.45 eV above that.", "The rest of the states lies in shells that aren't named, such as most elements' outer s, or in no orbital, as between the atoms. At the conduction-band bottom it is so large that the named shells are a poor description. Most metals' empty p shells aren't projected on, so their neighbours' counts and shares take in part of that weight."]}, "run_times": {"this_property": ["Our DFT code, r²SCAN single point with density of states, 2 runs (52 atoms, 3×3×3 k-mesh, 252-point k-mesh for the density of states): 3.4 min each on 16 vCPUs (AMD EPYC).", "Of these, the runs added for the analysis of the shells (methods run: r²SCAN) used 54 vCPU-minutes.", "Of these, the runs added for the analysis of the band edges (methods run: r²SCAN) used 55 vCPU-minutes.", "A calculation may also rest on runs that weren't added for it."]}}